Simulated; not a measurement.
{"formula": "TaVCrRu", "space_group": "P4mm", "property": "Mössbauer parameters", "of": {"nucleus": "99Ru"}, "method": {"name": "r²SCAN", "program": "dft", "known_error": "In our tests its isomer shifts missed 11 measured ones by 0.06 mm/s on average, of a range of 1.9."}, "notes": ["The parameters are for atoms at rest. Velocities are for the γ ray of 89.4 keV. The coupling is eQVzz, for the excited level's tabulated quadrupole moment Q of +231 mb (Stone, IAEA, INDC(NDS)-0833, 2021).", "The isomer shift is against Ru metal, from the density at the nucleus by a straight line that is fitted to the measured shifts of 11 sites. Four of those are complex ions, which we calculated in salts of our own choice. We haven't compared this nucleus's calculated couplings with measured ones.", "Spin–orbit coupling is left out, which can move the gradients at and beside Ta. In our tests it moved some heavy elements' by next to nothing, and Bi's in Bi₂Se₃ by over half.", "The remaining notes are on the crystal's structure and ground state.", "r²SCAN puts the magnetic metals Cr, Fe and Co too low in energy beside many of their compounds, so one that has been made can seem unstable, most of all where that element is among its competing phases."], "values": {"sites": {"Ru": {"isomer_shift_mm_per_s": 0.06, "quadrupole_coupling_mm_per_s": -0.12, "Vzz_1e21_V_per_m2": -1.59, "asymmetry": 0, "Vzz_axis": "along c (towards a neighbouring Cr)"}}}, "structure": {"cell": {"a": 3.027, "c": 6.096}, "sites": [["Ta", "1a", 0, 0, 0], ["V", "1a", 0, 0, 0.4791], ["Cr", "1b", 0.5, 0.5, 0.2542], ["Ru", "1b", 0.5, 0.5, 0.731]], "relaxed_in": "r²SCAN", "starting_structure": "a calculated one from the Alexandria database"}, "ground_state": {"method": "r²SCAN", "program": "dft", "energy_above_hull_meV_per_atom": 54, "magnetic_order": "none"}, "notes_on_the_results": {"notes": ["By Löwdin's projections, Ru's d orbitals hold 7.35 electrons, and dxy + dx²−y² − (dxz + dyz)/2 − dz² is +0.03, with z along the axis of Vzz. These counts move charge from anions to cations, so they compare only between sites with like neighbours, and to about 0.03 electron. A positive imbalance makes Vzz more positive, but uneven p orbitals, which aren't counted, often outweigh it."]}, "run_times": {"this_property": ["r²SCAN single point with electric field gradients (4 atoms, 17,576 k-points): 21 s on 16 vCPUs (AMD EPYC).", "r²SCAN single point with electric field gradients (4 atoms, 7,056 k-points): 42 s on 4 vCPUs (AMD EPYC).", "r²SCAN single point (4 atoms, 3,872 k-points): 33 s on 4 vCPUs (AMD EPYC).", "Together these used 11 vCPU-minutes."]}}